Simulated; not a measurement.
{"formula": "Y6Si2AsS3", "space_group": "C2/m", "property": "relaxed structure and formation energy", "method": {"name": "r²SCAN", "program": "dft", "known_error": "On compounds other than oxides and halides in our tests, it missed measured formation enthalpies by 0.06 eV per atom and volumes by 1.6% on average. Its competing phases and elements may have used any of our builds. Put on one zero, their energies agreed within 0.13 meV per atom in nine of ten, but about one magnetic run in fifty ended in another state."}, "notes": ["A learned potential took the relaxation's first steps, and DFT finished it. No distortion of lower symmetry was looked for, except any that an order of spins or orbitals brings, so the crystal may be unstable against one.", "The hull is built from a list of measured and predicted phases of these elements, in the same method. Most of those were relaxed by a learned potential and then loosely by DFT, which in a few left the potential's cell as it was.", "In our tests the cohesive energies of 22 transition metals missed by 0.4 eV per atom on average, and a compound carries its elements' errors in proportion.", "The states at the Fermi level are averaged over about 0.1 eV.", "A label such as Y1 counts that element's sites, in the structure's order.", "The formation energy is relative to hcp Y (ferromagnetic in r²SCAN, unlike the real metal; the moments lower that metal by about 40 meV per Y atom), diamond Si, black As (not its usual form) and orthorhombic S₈.", "Our list of phases has no other structure of this formula, so none was compared."], "structure": {"cell": {"a": 17.61, "b": 4.037, "c": 8.076, "beta": 103.03}, "sites": [["Y", "4i", 0.167, 0, 0.0885], ["Y", "4i", 0.1678, 0, 0.5814], ["Y", "4i", 0.497, 0, 0.7491], ["Si", "4i", 0.3335, 0, 0.6669], ["As", "2a", 0, 0, 0], ["S", "2c", 0, 0, 0.5], ["S", "4i", 0.3349, 0, 0.1656]], "relaxed_in": "r²SCAN", "before_relaxation": {"source": "a calculated one from the Alexandria database", "space_group": "C2/m", "cell": {"a": 17.596, "b": 4.04, "c": 8.085, "beta": 103.09}, "sites": [["Y", "4i", 0.1673, 0, 0.0884], ["Y", "4i", 0.1673, 0, 0.5818], ["Y", "4i", 0.4974, 0, 0.7484], ["Si", "4i", 0.3332, 0, 0.6664], ["As", "2a", 0, 0, 0], ["S", "2c", 0, 0, 0.5], ["S", "4i", 0.3348, 0, 0.1656]]}}, "values": {"formation_energy_eV_per_atom": -1.768, "energy_above_hull_meV_per_atom": 24, "cohesive_energy_eV_per_atom": 5.58, "band_gap_eV": 0.0, "states_at_fermi_level_per_eV_per_atom": 0.18, "unenhanced_sommerfeld_coefficient_mJ_per_K2_per_mol_of_atoms": 0.42, "density_g_per_cm3": 4.52, "volume_Å3_per_atom": 23.31, "magnetic_order": "none", "dimensions_of_bonding": 3, "is_polar": false, "nearest_neighbours_Å": {"Y–Si": 2.8, "Y–As": 2.85, "Y–S": 2.86}, "neighbours": {"Y1": "2 Si at 2.83 Å, 1 As at 2.87 Å and 3 S (2 at 2.87 and 1 at 2.88 Å)", "Y2": "3 Si at 2.84 Å and 3 S at 2.88 Å", "Y3": "1 Si at 2.80 Å, 2 As at 2.85 Å and 3 S (2 at 2.86 and 1 at 2.88 Å)", "Si": "6 Y (1 at 2.80, 2 at 2.83 and 3 at 2.84 Å) [octahedron]", "As": "6 Y (4 at 2.85 and 2 at 2.87 Å) [AsY₆ octahedron]", "S1 and S2": "6 Y at 2.86 to 2.88 Å [SY₆ octahedron]"}, "shortest_distances_of_other_pairs_Å": {"Y–Y": 3.98}, "lowest_mixture_of_other_formulas": [{"formula": "Y3SiS2", "space_group": "Immm", "share_of_atoms": 0.7, "formation_energy_eV_per_atom": -1.88, "structure_is_from": "the Materials Project"}, {"formula": "Y6As5S", "space_group": "C2/m", "share_of_atoms": 0.2, "formation_energy_eV_per_atom": -1.928, "structure_is_from": "Alexandria"}, {"formula": "YSi", "space_group": "Cmcm", "share_of_atoms": 0.1, "formation_energy_eV_per_atom": -0.9, "structure_is_from": "the Materials Project"}], "energy_above_that_mixture_meV_per_atom": 24}, "notes_on_the_results": {"notes": ["Through its 1 As and 3 S, Y1 shares edges with 5 Y, and corners with 10 Y (Y–As/S–Y 88 to 180°). Through its 3 S, Y2 shares edges with 3 Y, and corners with 9 Y (Y–S–Y 88 to 180°). Through its 2 As and 3 S, Y3 shares edges with 8 Y, and corners with 9 Y (Y–As/S–Y 88 to 180°). That count leaves out Si.", "No lower state came from starting with parallel spins."]}, "run_times": {"relaxation_and_ground_state": ["The learned potential PET-MAD, first guess at the structure, which DFT may not use (12 atoms): 16 s on 4 vCPUs (AMD EPYC).", "r²SCAN single point, 2 runs (12 atoms): 9 s (135 k-points, light settings) and 17 s (36 k-points, spin-polarised) on 4 vCPUs (AMD EPYC).", "r²SCAN single point, 3 runs (12 atoms): from 9 s (135 k-points, spin-polarised, light settings) to 11 s (288 k-points) on 16 vCPUs (AMD EPYC), summing to 30 s.", "r²SCAN relaxation (12 atoms, 135 k-points, 5 steps): 10 s on 16 vCPUs (AMD EPYC).", "r²SCAN single point with band energies (12 atoms, 160 k-points, bands at 225 k-points): 13 s on 16 vCPUs (AMD EPYC).", "Together these used 17 vCPU-minutes."]}}